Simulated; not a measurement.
{"formula": "TlHgRuCl6", "space_group": "C2", "property": "Bader charges", "method": {"name": "r²SCAN+rVV10, with Bader's analysis of the density", "program": "our DFT code", "known_error": "In our tests on over 100 crystals, our DFT code's and VASP's mean charges of an element differed by 0.01 e in the median, and by about 0.3 e at most, in perchlorates, where our DFT code's match a calculation with all the electrons."}, "notes": ["A Bader charge is not an oxidation state: in a salt it's usually smaller, and in an alloy it also counts how the atoms share the space.", "Our own script averages the atoms' charges, and gives any maximum of the density on a bond between two like atoms of a non-metal or metalloid to those atoms.", "The values leave out spin–orbit coupling.", "The remaining notes are on the crystal's structure and ground state.", "Without a U, the gap in r²SCAN+rVV10 of a compound with moments on an open d shell can be several times too narrow.", "The magnetic orders were compared without spin–orbit coupling, which is strong on Ru, and can change which is lowest.", "r²SCAN+rVV10 can choose the wrong magnetic order, or give one to a crystal that really has none."], "caution": "The crystal's structure or ground state is in some doubt; see the notes after the results.", "values": {"mean_charges_e": {"Tl": 0.8, "Hg": 0.9, "Ru": 1.24, "Cl": -0.49}, "mean_basin_volumes_Å3": {"Tl": 29.8, "Hg": 21.5, "Ru": 13.3, "Cl": 28.4}}, "structure": {"cell": {"a": 14.079, "b": 10.878, "c": 6.899, "beta": 115.16}, "sites": [["Tl", "2a", 0, 0, 0], ["Tl", "2b", 0, 0.3792, 0.5], ["Hg", "4c", 0.2279, 0.7501, 0.6661], ["Ru", "4c", 0.2498, 0.0995, 0.8001], ["Cl", "4c", 0.1365, 0.1233, 0.4343], ["Cl", "4c", 0.1374, 0.5903, 0.8275], ["Cl", "4c", 0.1401, 0.2239, 0.8981], ["Cl", "4c", 0.1451, 0.4596, 0.2825], ["Cl", "4c", 0.1473, 0.9303, 0.8061], ["Cl", "4c", 0.15, 0.7627, 0.2429]], "relaxed_in": "r²SCAN+rVV10", "starting_structure": "a calculated one from the Alexandria database"}, "ground_state": {"method": "r²SCAN+rVV10", "program": "our DFT code", "energy_above_hull_meV_per_atom": 47, "magnetic_order": "ferromagnetic", "kind_of_order_is_decided_in_this_method": false}, "notes_on_the_results": {"notes": ["The remaining notes are on the crystal's structure and ground state.", "The crystal's relaxation began in space group P312 with 9 atoms in the primitive cell, and didn't keep that symmetry.", "The magnetic order is undecided, since an order that lay near or below parallel spins in rougher runs has no final run on this structure."]}, "run_times": {"this_property": ["Our DFT code, r²SCAN+rVV10 single point with Bader charges (36 atoms, 48 k-points, spin-polarised): 6.0 min on 16 vCPUs (Intel Xeon)."]}}